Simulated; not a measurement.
{"series": "A free film of polar orthorhombic (Pca2₁) HfO2 with (011) faces, 8 layers of cations thick, at its crystal's own lattice", "what_changes": "what cancels the polarisation's bound charge", "about": "These values are gathered from the members' own records, and the series may have further members that aren't given here. A pair of members is compared in the methods that have both. The methods disagree on it if two put it in opposite orders, each by more than any stated margin, and it's otherwise too close to tell if one is within that margin. Signs are counted likewise. A percentage is null where the mean size is within the margin. Agreement between methods doesn't show that they're right.", "quantities": [{"quantity": "the film's energy over the compound's usual crystal, in meV per cation", "methods_and_checks": [{"for": ["nothing"], "about": "Single points, in VASP unless another code is named, on r²SCAN+rVV10 structures that the learned potential PET-MAD searched, at 0 K with static nuclei. One-shot HSE06 is HSE06's energy and levels on r²SCAN+rVV10's orbitals, without self-consistency. r²SCAN+rVV10's bare surface energies, as means over Wulff shapes, against 17 measured on oxides, nearly all by calorimetry on powders: 28% off on average (our mark is 25%), and 7 are too large in size; the changes between them are 79% off (mark 50%), and 37 of 49 go the right way. This missed our marks. The measurements disagree too: monoclinic ZrO2 has 3.45 J/m² by its heat of solution (Radha et al., 2009), and 1.93 by that of adsorbing water (Drazin and Castro, 2015). r²SCAN+rVV10's shifts of the outer atoms, against 18 from diffraction on TiO2, Al2O3, MgO and ZnO: 64% off on average (our mark is 40%), and 12 are too large in size; 16 of 18 have the right sign. This missed our marks. A search with twice the effort, from another seed, found a lower form, by over 0.02 J/m², in 0 of 40 bare films that keep their phase. The largest gain was 0.00 J/m², or 0% of their mean surface energy. The records give the forms so found, but a film with no such start may have missed as much."}, {"for": ["1 × (O²⁻ added on the polarisation's positive face and O²⁻ taken off on its negative one)"], "about": "Single points, in VASP unless another code is named, on r²SCAN+rVV10 structures that the learned potential PET-MAD searched, at 0 K with static nuclei. One-shot HSE06 is HSE06's energy and levels on r²SCAN+rVV10's orbitals, without self-consistency. It hasn't been checked against measurements. A search with twice the effort, from another seed, found a lower form, by over 0.02 J/m², in 3 of 34 films with an ending or moved ions that keep their phase. The largest gain was 0.09 J/m², or 8% of their mean surface energy. The records give the forms so found, but a film with no such start may have missed as much."}], "members": [{"member": "nothing", "note": "A film that we count as having left this phase is 0.36 J/m² lower in r²SCAN+rVV10. Its faces have over 11 μC/cm² of uncancelled charge. Any faces with which it leaves its phase are passed over, so its faces needn't be those that it has at other thicknesses.", "r²SCAN+rVV10": 669.5, "r²SCAN": 608.7, "PBEsol": 568.0, "LDA": 622.2, "one-shot HSE06": 573.3, "HSE06": 571.7}, {"member": "1 × (O²⁻ added on the polarisation's positive face and O²⁻ taken off on its negative one)", "note": "A film that we count as having left this phase is 0.19 J/m² lower in r²SCAN+rVV10. Its faces have over 11 μC/cm² of uncancelled charge. Any faces with which it leaves its phase are passed over, so its faces needn't be those that it has at other thicknesses. The bare film that its change counts from is only metastable, 0.36 J/m² over one that has left the phase, in r²SCAN+rVV10. It seems to have split into two opposed polar domains, so no shift is given.", "r²SCAN+rVV10": 669.8, "r²SCAN": 614.7, "PBEsol": 572.1, "LDA": 631.8, "one-shot HSE06": 584.2, "HSE06": 583.1}], "agreement": {"margin": 3.0, "all methods": {"on_each_member's_sign": {"agree": 2, "disagree": 0}, "on_each_pair's_order": {"agree": 0, "disagree": 0, "too_close_to_tell": 1}}, "r²SCAN against r²SCAN+rVV10": {"on_each_member's_sign": {"agree": 2, "disagree": 0}, "on_each_pair's_order": {"agree": 0, "disagree": 0, "too_close_to_tell": 1}, "mean_difference": -57.9, "mean_absolute_difference_as_percent_of_the_mean_size": 8.7, "mean_absolute_difference_in_changes_between_members_as_percent_of_their_mean_size": null}, "PBEsol against r²SCAN+rVV10": {"on_each_member's_sign": {"agree": 2, "disagree": 0}, "on_each_pair's_order": {"agree": 0, "disagree": 0, "too_close_to_tell": 1}, "mean_difference": -99.6, "mean_absolute_difference_as_percent_of_the_mean_size": 14.9, "mean_absolute_difference_in_changes_between_members_as_percent_of_their_mean_size": null}, "LDA against r²SCAN+rVV10": {"on_each_member's_sign": {"agree": 2, "disagree": 0}, "on_each_pair's_order": {"agree": 0, "disagree": 0, "too_close_to_tell": 1}, "mean_difference": -42.6, "mean_absolute_difference_as_percent_of_the_mean_size": 6.4, "mean_absolute_difference_in_changes_between_members_as_percent_of_their_mean_size": null}, "one-shot HSE06 against r²SCAN+rVV10": {"on_each_member's_sign": {"agree": 2, "disagree": 0}, "on_each_pair's_order": {"agree": 0, "disagree": 0, "too_close_to_tell": 1}, "mean_difference": -90.9, "mean_absolute_difference_as_percent_of_the_mean_size": 13.6, "mean_absolute_difference_in_changes_between_members_as_percent_of_their_mean_size": null}, "HSE06 against r²SCAN+rVV10": {"on_each_member's_sign": {"agree": 2, "disagree": 0}, "on_each_pair's_order": {"agree": 0, "disagree": 0, "too_close_to_tell": 1}, "mean_difference": -92.2, "mean_absolute_difference_as_percent_of_the_mean_size": 13.8, "mean_absolute_difference_in_changes_between_members_as_percent_of_their_mean_size": null}}}, {"quantity": "the film's gap, in eV", "methods_and_checks": [{"for": ["nothing"], "about": "Single points, in VASP unless another code is named, on r²SCAN+rVV10 structures that the learned potential PET-MAD searched, at 0 K with static nuclei. One-shot HSE06 is HSE06's energy and levels on r²SCAN+rVV10's orbitals, without self-consistency. The crystals' ionisation energies in HSE06, one-shot or self-consistent, against 9 from photoemission on oxides and GaN: 7% off on average (our mark is 10%), and 3 are too large in size; the changes between them are 71% off (mark 50%), and 24 of 27 go the right way. This missed our marks. A search with twice the effort, from another seed, found a lower form, by over 0.02 J/m², in 0 of 40 bare films that keep their phase. The largest gain was 0.00 J/m², or 0% of their mean surface energy. The records give the forms so found, but a film with no such start may have missed as much. One-shot gaps are wider than self-consistent ones by 10% in TiO2, 32% in CeO2, and within 5% of them in our other compounds that had both."}, {"for": ["1 × (Cl⁻ added on the polarisation's positive face and H⁺ added on its negative one)", "1 × (F⁻ added on the polarisation's positive face and H⁺ added on its negative one)", "1 × (NH2⁻ added on the polarisation's positive face and H⁺ added on its negative one)", "1 × (O replaced by N on the polarisation's positive face and H⁺ added on its negative one)", "1 × (OH⁻ added on the polarisation's positive face and H⁺ added on its negative one)", "2 × (OH⁻ added on the polarisation's positive face and H⁺ added on its negative one)"], "about": "Single points, in VASP unless another code is named, on r²SCAN+rVV10 structures that the learned potential PET-MAD searched, at 0 K with static nuclei. One-shot HSE06 is HSE06's energy and levels on r²SCAN+rVV10's orbitals, without self-consistency. The crystals' ionisation energies in HSE06, one-shot or self-consistent, against 9 from photoemission on oxides and GaN: 7% off on average (our mark is 10%), and 3 are too large in size; the changes between them are 71% off (mark 50%), and 24 of 27 go the right way. This missed our marks. A search with twice the effort, from another seed, found a lower form, by over 0.02 J/m², in 3 of 34 films with an ending or moved ions that keep their phase. The largest gain was 0.09 J/m², or 8% of their mean surface energy. The records give the forms so found, but a film with no such start may have missed as much. With hydrogen on the faces, the levels depend on which of several nearly tied arrangements is lowest. In 33 of our first 94 watered films with several forms, those within 0.1 eV of each other differed by over 0.5 eV in the vacuum's step, and by up to 1.9 eV, or 30% of an ionisation energy. One-shot gaps are wider than self-consistent ones by 10% in TiO2, 32% in CeO2, and within 5% of them in our other compounds that had both."}, {"for": ["1 × (F⁻ added on the polarisation's positive face and O replaced by F on its negative one)", "1 × (O replaced by N on the polarisation's positive face and O replaced by F on its negative one)", "1 × (O²⁻ added on the polarisation's positive face and O²⁻ taken off on its negative one)", "2 × (F⁻ added on the polarisation's positive face and O replaced by F on its negative one)"], "about": "Single points, in VASP unless another code is named, on r²SCAN+rVV10 structures that the learned potential PET-MAD searched, at 0 K with static nuclei. One-shot HSE06 is HSE06's energy and levels on r²SCAN+rVV10's orbitals, without self-consistency. The crystals' ionisation energies in HSE06, one-shot or self-consistent, against 9 from photoemission on oxides and GaN: 7% off on average (our mark is 10%), and 3 are too large in size; the changes between them are 71% off (mark 50%), and 24 of 27 go the right way. This missed our marks. A search with twice the effort, from another seed, found a lower form, by over 0.02 J/m², in 3 of 34 films with an ending or moved ions that keep their phase. The largest gain was 0.09 J/m², or 8% of their mean surface energy. The records give the forms so found, but a film with no such start may have missed as much. One-shot gaps are wider than self-consistent ones by 10% in TiO2, 32% in CeO2, and within 5% of them in our other compounds that had both."}], "members": [{"member": "nothing", "note": "A film that we count as having left this phase is 0.36 J/m² lower in r²SCAN+rVV10. Its faces have over 11 μC/cm² of uncancelled charge. Any faces with which it leaves its phase are passed over, so its faces needn't be those that it has at other thicknesses.", "r²SCAN+rVV10": 2.67, "one-shot HSE06": 3.68, "HSE06": 3.44}, {"member": "1 × (Cl⁻ added on the polarisation's positive face and H⁺ added on its negative one)", "note": "The bare film that its change counts from is only metastable, 0.36 J/m² over one that has left the phase, in r²SCAN+rVV10.", "r²SCAN+rVV10": 4.09, "one-shot HSE06": 5.14, "HSE06": 4.87}, {"member": "1 × (F⁻ added on the polarisation's positive face and H⁺ added on its negative one)", "note": "The bare film that its change counts from is only metastable, 0.36 J/m² over one that has left the phase, in r²SCAN+rVV10.", "r²SCAN+rVV10": 4.09, "one-shot HSE06": 5.18, "HSE06": 4.94}, {"member": "1 × (F⁻ added on the polarisation's positive face and O replaced by F on its negative one)", "note": "The bare film that its change counts from is only metastable, 0.36 J/m² over one that has left the phase, in r²SCAN+rVV10.", "r²SCAN+rVV10": 4.26, "one-shot HSE06": 5.46, "HSE06": 5.2}, {"member": "1 × (NH2⁻ added on the polarisation's positive face and H⁺ added on its negative one)", "note": "The bare film that its change counts from is only metastable, 0.36 J/m² over one that has left the phase, in r²SCAN+rVV10.", "r²SCAN+rVV10": 3.3, "one-shot HSE06": 4.3, "HSE06": 4.07}, {"member": "1 × (O replaced by N on the polarisation's positive face and H⁺ added on its negative one)", "note": "The bare film that its change counts from is only metastable, 0.36 J/m² over one that has left the phase, in r²SCAN+rVV10.", "r²SCAN+rVV10": 4.03, "one-shot HSE06": 5.08, "HSE06": 4.87}, {"member": "1 × (O replaced by N on the polarisation's positive face and O replaced by F on its negative one)", "note": "The bare film that its change counts from is only metastable, 0.36 J/m² over one that has left the phase, in r²SCAN+rVV10.", "r²SCAN+rVV10": 4.06, "one-shot HSE06": 5.19, "HSE06": 5.05}, {"member": "1 × (OH⁻ added on the polarisation's positive face and H⁺ added on its negative one)", "note": "The bare film that its change counts from is only metastable, 0.36 J/m² over one that has left the phase, in r²SCAN+rVV10.", "r²SCAN+rVV10": 4.07, "one-shot HSE06": 5.16, "HSE06": 4.92}, {"member": "1 × (O²⁻ added on the polarisation's positive face and O²⁻ taken off on its negative one)", "note": "A film that we count as having left this phase is 0.19 J/m² lower in r²SCAN+rVV10. Its faces have over 11 μC/cm² of uncancelled charge. Any faces with which it leaves its phase are passed over, so its faces needn't be those that it has at other thicknesses. The bare film that its change counts from is only metastable, 0.36 J/m² over one that has left the phase, in r²SCAN+rVV10. It seems to have split into two opposed polar domains, so no shift is given.", "r²SCAN+rVV10": 3.57, "one-shot HSE06": 4.57, "HSE06": 4.35}, {"member": "2 × (F⁻ added on the polarisation's positive face and O replaced by F on its negative one)", "note": "A film that we count as having left this phase is 0.17 J/m² lower in r²SCAN+rVV10. Its faces have over 11 μC/cm² of uncancelled charge. Any faces with which it leaves its phase are passed over, so its faces needn't be those that it has at other thicknesses. The bare film that its change counts from is only metastable, 0.36 J/m² over one that has left the phase, in r²SCAN+rVV10. It seems to have split into two opposed polar domains, so no shift is given.", "r²SCAN+rVV10": 4.1, "one-shot HSE06": 5.29, "HSE06": 5.08}, {"member": "2 × (OH⁻ added on the polarisation's positive face and H⁺ added on its negative one)", "note": "A film that we count as having left this phase is 0.10 J/m² lower in r²SCAN+rVV10. Its faces have over 11 μC/cm² of uncancelled charge. Any faces with which it leaves its phase are passed over, so its faces needn't be those that it has at other thicknesses. The bare film that its change counts from is only metastable, 0.36 J/m² over one that has left the phase, in r²SCAN+rVV10. It seems to have split into two opposed polar domains, so no shift is given.", "r²SCAN+rVV10": 4.16, "one-shot HSE06": 5.03, "HSE06": 4.84}], "agreement": {"margin": 0.05, "all methods": {"on_each_member's_sign": {"agree": 11, "disagree": 0}, "on_each_pair's_order": {"agree": 36, "disagree": 5, "too_close_to_tell": 14}}, "one-shot HSE06 against r²SCAN+rVV10": {"on_each_member's_sign": {"agree": 11, "disagree": 0}, "on_each_pair's_order": {"agree": 37, "disagree": 5, "too_close_to_tell": 13}, "mean_difference": 1.06, "mean_absolute_difference_as_percent_of_the_mean_size": 27.5, "mean_absolute_difference_in_changes_between_members_as_percent_of_their_mean_size": 22.8}, "HSE06 against r²SCAN+rVV10": {"on_each_member's_sign": {"agree": 11, "disagree": 0}, "on_each_pair's_order": {"agree": 36, "disagree": 4, "too_close_to_tell": 15}, "mean_difference": 0.839, "mean_absolute_difference_as_percent_of_the_mean_size": 21.8, "mean_absolute_difference_in_changes_between_members_as_percent_of_their_mean_size": 23.7}}}, {"quantity": "the crystal's ionisation energy through the film's faces, as their mean, in eV", "methods_and_checks": [{"for": ["nothing"], "about": "Single points, in VASP unless another code is named, on r²SCAN+rVV10 structures that the learned potential PET-MAD searched, at 0 K with static nuclei. One-shot HSE06 is HSE06's energy and levels on r²SCAN+rVV10's orbitals, without self-consistency. The crystals' ionisation energies in HSE06, one-shot or self-consistent, against 9 from photoemission on oxides and GaN: 7% off on average (our mark is 10%), and 3 are too large in size; the changes between them are 71% off (mark 50%), and 24 of 27 go the right way. This missed our marks. A search with twice the effort, from another seed, found a lower form, by over 0.02 J/m², in 0 of 40 bare films that keep their phase. The largest gain was 0.00 J/m², or 0% of their mean surface energy. The records give the forms so found, but a film with no such start may have missed as much. One-shot gaps are wider than self-consistent ones by 10% in TiO2, 32% in CeO2, and within 5% of them in our other compounds that had both."}, {"for": ["1 × (Cl⁻ added on the polarisation's positive face and H⁺ added on its negative one)", "1 × (F⁻ added on the polarisation's positive face and H⁺ added on its negative one)", "1 × (NH2⁻ added on the polarisation's positive face and H⁺ added on its negative one)", "1 × (O replaced by N on the polarisation's positive face and H⁺ added on its negative one)", "1 × (OH⁻ added on the polarisation's positive face and H⁺ added on its negative one)", "2 × (OH⁻ added on the polarisation's positive face and H⁺ added on its negative one)"], "about": "Single points, in VASP unless another code is named, on r²SCAN+rVV10 structures that the learned potential PET-MAD searched, at 0 K with static nuclei. One-shot HSE06 is HSE06's energy and levels on r²SCAN+rVV10's orbitals, without self-consistency. The crystals' ionisation energies in HSE06, one-shot or self-consistent, against 9 from photoemission on oxides and GaN: 7% off on average (our mark is 10%), and 3 are too large in size; the changes between them are 71% off (mark 50%), and 24 of 27 go the right way. This missed our marks. A search with twice the effort, from another seed, found a lower form, by over 0.02 J/m², in 3 of 34 films with an ending or moved ions that keep their phase. The largest gain was 0.09 J/m², or 8% of their mean surface energy. The records give the forms so found, but a film with no such start may have missed as much. With hydrogen on the faces, the levels depend on which of several nearly tied arrangements is lowest. In 33 of our first 94 watered films with several forms, those within 0.1 eV of each other differed by over 0.5 eV in the vacuum's step, and by up to 1.9 eV, or 30% of an ionisation energy. One-shot gaps are wider than self-consistent ones by 10% in TiO2, 32% in CeO2, and within 5% of them in our other compounds that had both."}, {"for": ["1 × (F⁻ added on the polarisation's positive face and O replaced by F on its negative one)", "1 × (O replaced by N on the polarisation's positive face and O replaced by F on its negative one)", "1 × (O²⁻ added on the polarisation's positive face and O²⁻ taken off on its negative one)", "2 × (F⁻ added on the polarisation's positive face and O replaced by F on its negative one)"], "about": "Single points, in VASP unless another code is named, on r²SCAN+rVV10 structures that the learned potential PET-MAD searched, at 0 K with static nuclei. One-shot HSE06 is HSE06's energy and levels on r²SCAN+rVV10's orbitals, without self-consistency. The crystals' ionisation energies in HSE06, one-shot or self-consistent, against 9 from photoemission on oxides and GaN: 7% off on average (our mark is 10%), and 3 are too large in size; the changes between them are 71% off (mark 50%), and 24 of 27 go the right way. This missed our marks. A search with twice the effort, from another seed, found a lower form, by over 0.02 J/m², in 3 of 34 films with an ending or moved ions that keep their phase. The largest gain was 0.09 J/m², or 8% of their mean surface energy. The records give the forms so found, but a film with no such start may have missed as much. One-shot gaps are wider than self-consistent ones by 10% in TiO2, 32% in CeO2, and within 5% of them in our other compounds that had both."}], "members": [{"member": "nothing", "note": "A film that we count as having left this phase is 0.36 J/m² lower in r²SCAN+rVV10. Its faces have over 11 μC/cm² of uncancelled charge. Any faces with which it leaves its phase are passed over, so its faces needn't be those that it has at other thicknesses."}, {"member": "1 × (Cl⁻ added on the polarisation's positive face and H⁺ added on its negative one)", "note": "The bare film that its change counts from is only metastable, 0.36 J/m² over one that has left the phase, in r²SCAN+rVV10.", "r²SCAN+rVV10": 7.54, "one-shot HSE06": 8.29, "HSE06": 8.28}, {"member": "1 × (F⁻ added on the polarisation's positive face and H⁺ added on its negative one)", "note": "The bare film that its change counts from is only metastable, 0.36 J/m² over one that has left the phase, in r²SCAN+rVV10.", "r²SCAN+rVV10": 7.46, "one-shot HSE06": 8.21, "HSE06": 8.21}, {"member": "1 × (F⁻ added on the polarisation's positive face and O replaced by F on its negative one)", "note": "The bare film that its change counts from is only metastable, 0.36 J/m² over one that has left the phase, in r²SCAN+rVV10.", "r²SCAN+rVV10": 7.7, "one-shot HSE06": 8.45, "HSE06": 8.46}, {"member": "1 × (NH2⁻ added on the polarisation's positive face and H⁺ added on its negative one)", "note": "The bare film that its change counts from is only metastable, 0.36 J/m² over one that has left the phase, in r²SCAN+rVV10.", "r²SCAN+rVV10": 6.67, "one-shot HSE06": 7.43, "HSE06": 7.41}, {"member": "1 × (O replaced by N on the polarisation's positive face and H⁺ added on its negative one)", "note": "The bare film that its change counts from is only metastable, 0.36 J/m² over one that has left the phase, in r²SCAN+rVV10.", "r²SCAN+rVV10": 6.31, "one-shot HSE06": 7.07, "HSE06": 7.0}, {"member": "1 × (O replaced by N on the polarisation's positive face and O replaced by F on its negative one)", "note": "The bare film that its change counts from is only metastable, 0.36 J/m² over one that has left the phase, in r²SCAN+rVV10.", "r²SCAN+rVV10": 6.55, "one-shot HSE06": 7.3, "HSE06": 7.24}, {"member": "1 × (OH⁻ added on the polarisation's positive face and H⁺ added on its negative one)", "note": "The bare film that its change counts from is only metastable, 0.36 J/m² over one that has left the phase, in r²SCAN+rVV10.", "r²SCAN+rVV10": 6.84, "one-shot HSE06": 7.59, "HSE06": 7.59}, {"member": "1 × (O²⁻ added on the polarisation's positive face and O²⁻ taken off on its negative one)", "note": "A film that we count as having left this phase is 0.19 J/m² lower in r²SCAN+rVV10. Its faces have over 11 μC/cm² of uncancelled charge. Any faces with which it leaves its phase are passed over, so its faces needn't be those that it has at other thicknesses. The bare film that its change counts from is only metastable, 0.36 J/m² over one that has left the phase, in r²SCAN+rVV10. It seems to have split into two opposed polar domains, so no shift is given."}, {"member": "2 × (F⁻ added on the polarisation's positive face and O replaced by F on its negative one)", "note": "A film that we count as having left this phase is 0.17 J/m² lower in r²SCAN+rVV10. Its faces have over 11 μC/cm² of uncancelled charge. Any faces with which it leaves its phase are passed over, so its faces needn't be those that it has at other thicknesses. The bare film that its change counts from is only metastable, 0.36 J/m² over one that has left the phase, in r²SCAN+rVV10. It seems to have split into two opposed polar domains, so no shift is given."}, {"member": "2 × (OH⁻ added on the polarisation's positive face and H⁺ added on its negative one)", "note": "A film that we count as having left this phase is 0.10 J/m² lower in r²SCAN+rVV10. Its faces have over 11 μC/cm² of uncancelled charge. Any faces with which it leaves its phase are passed over, so its faces needn't be those that it has at other thicknesses. The bare film that its change counts from is only metastable, 0.36 J/m² over one that has left the phase, in r²SCAN+rVV10. It seems to have split into two opposed polar domains, so no shift is given."}], "agreement": {"margin": 0.05, "all methods": {"on_each_member's_sign": {"agree": 7, "disagree": 0}, "on_each_pair's_order": {"agree": 21, "disagree": 0}}, "one-shot HSE06 against r²SCAN+rVV10": {"on_each_member's_sign": {"agree": 7, "disagree": 0}, "on_each_pair's_order": {"agree": 21, "disagree": 0}, "mean_difference": 0.753, "mean_absolute_difference_as_percent_of_the_mean_size": 10.7, "mean_absolute_difference_in_changes_between_members_as_percent_of_their_mean_size": 0.7}, "HSE06 against r²SCAN+rVV10": {"on_each_member's_sign": {"agree": 7, "disagree": 0}, "on_each_pair's_order": {"agree": 21, "disagree": 0}, "mean_difference": 0.731, "mean_absolute_difference_as_percent_of_the_mean_size": 10.4, "mean_absolute_difference_in_changes_between_members_as_percent_of_their_mean_size": 4.9}}}, {"quantity": "the mean surface stress, in N/m", "methods_and_checks": [{"for": ["nothing"], "about": "Single points, in VASP unless another code is named, on r²SCAN+rVV10 structures that the learned potential PET-MAD searched, at 0 K with static nuclei. One-shot HSE06 is HSE06's energy and levels on r²SCAN+rVV10's orbitals, without self-consistency. It hasn't been checked against measurements. A search with twice the effort, from another seed, found a lower form, by over 0.02 J/m², in 0 of 40 bare films that keep their phase. The largest gain was 0.00 J/m², or 0% of their mean surface energy. The records give the forms so found, but a film with no such start may have missed as much."}, {"for": ["1 × (Cl⁻ added on the polarisation's positive face and H⁺ added on its negative one)", "1 × (F⁻ added on the polarisation's positive face and H⁺ added on its negative one)", "1 × (F⁻ added on the polarisation's positive face and O replaced by F on its negative one)", "1 × (NH2⁻ added on the polarisation's positive face and H⁺ added on its negative one)", "1 × (O replaced by N on the polarisation's positive face and H⁺ added on its negative one)", "1 × (O replaced by N on the polarisation's positive face and O replaced by F on its negative one)", "1 × (OH⁻ added on the polarisation's positive face and H⁺ added on its negative one)", "1 × (O²⁻ added on the polarisation's positive face and O²⁻ taken off on its negative one)", "2 × (F⁻ added on the polarisation's positive face and O replaced by F on its negative one)", "2 × (OH⁻ added on the polarisation's positive face and H⁺ added on its negative one)"], "about": "Single points, in VASP unless another code is named, on r²SCAN+rVV10 structures that the learned potential PET-MAD searched, at 0 K with static nuclei. One-shot HSE06 is HSE06's energy and levels on r²SCAN+rVV10's orbitals, without self-consistency. It hasn't been checked against measurements. A search with twice the effort, from another seed, found a lower form, by over 0.02 J/m², in 3 of 34 films with an ending or moved ions that keep their phase. The largest gain was 0.09 J/m², or 8% of their mean surface energy. The records give the forms so found, but a film with no such start may have missed as much."}], "members": [{"member": "nothing", "note": "A film that we count as having left this phase is 0.36 J/m² lower in r²SCAN+rVV10. Its faces have over 11 μC/cm² of uncancelled charge. Any faces with which it leaves its phase are passed over, so its faces needn't be those that it has at other thicknesses."}, {"member": "1 × (Cl⁻ added on the polarisation's positive face and H⁺ added on its negative one)", "note": "The bare film that its change counts from is only metastable, 0.36 J/m² over one that has left the phase, in r²SCAN+rVV10.", "r²SCAN+rVV10": 1.93}, {"member": "1 × (F⁻ added on the polarisation's positive face and H⁺ added on its negative one)", "note": "The bare film that its change counts from is only metastable, 0.36 J/m² over one that has left the phase, in r²SCAN+rVV10.", "r²SCAN+rVV10": 1.89}, {"member": "1 × (F⁻ added on the polarisation's positive face and O replaced by F on its negative one)", "note": "The bare film that its change counts from is only metastable, 0.36 J/m² over one that has left the phase, in r²SCAN+rVV10.", "r²SCAN+rVV10": 1.87}, {"member": "1 × (NH2⁻ added on the polarisation's positive face and H⁺ added on its negative one)", "note": "The bare film that its change counts from is only metastable, 0.36 J/m² over one that has left the phase, in r²SCAN+rVV10.", "r²SCAN+rVV10": 1.93}, {"member": "1 × (O replaced by N on the polarisation's positive face and H⁺ added on its negative one)", "note": "The bare film that its change counts from is only metastable, 0.36 J/m² over one that has left the phase, in r²SCAN+rVV10.", "r²SCAN+rVV10": 2.08}, {"member": "1 × (O replaced by N on the polarisation's positive face and O replaced by F on its negative one)", "note": "The bare film that its change counts from is only metastable, 0.36 J/m² over one that has left the phase, in r²SCAN+rVV10.", "r²SCAN+rVV10": 2.0}, {"member": "1 × (OH⁻ added on the polarisation's positive face and H⁺ added on its negative one)", "note": "The bare film that its change counts from is only metastable, 0.36 J/m² over one that has left the phase, in r²SCAN+rVV10.", "r²SCAN+rVV10": 1.89}, {"member": "1 × (O²⁻ added on the polarisation's positive face and O²⁻ taken off on its negative one)", "note": "A film that we count as having left this phase is 0.19 J/m² lower in r²SCAN+rVV10. Its faces have over 11 μC/cm² of uncancelled charge. Any faces with which it leaves its phase are passed over, so its faces needn't be those that it has at other thicknesses. The bare film that its change counts from is only metastable, 0.36 J/m² over one that has left the phase, in r²SCAN+rVV10. It seems to have split into two opposed polar domains, so no shift is given."}, {"member": "2 × (F⁻ added on the polarisation's positive face and O replaced by F on its negative one)", "note": "A film that we count as having left this phase is 0.17 J/m² lower in r²SCAN+rVV10. Its faces have over 11 μC/cm² of uncancelled charge. Any faces with which it leaves its phase are passed over, so its faces needn't be those that it has at other thicknesses. The bare film that its change counts from is only metastable, 0.36 J/m² over one that has left the phase, in r²SCAN+rVV10. It seems to have split into two opposed polar domains, so no shift is given."}, {"member": "2 × (OH⁻ added on the polarisation's positive face and H⁺ added on its negative one)", "note": "A film that we count as having left this phase is 0.10 J/m² lower in r²SCAN+rVV10. Its faces have over 11 μC/cm² of uncancelled charge. Any faces with which it leaves its phase are passed over, so its faces needn't be those that it has at other thicknesses. The bare film that its change counts from is only metastable, 0.36 J/m² over one that has left the phase, in r²SCAN+rVV10. It seems to have split into two opposed polar domains, so no shift is given."}]}, {"quantity": "the vacuum's level beside the polarisation's negative face, over that beside its positive one, in eV", "methods_and_checks": [{"for": ["nothing"], "about": "Single points, in VASP unless another code is named, on r²SCAN+rVV10 structures that the learned potential PET-MAD searched, at 0 K with static nuclei. One-shot HSE06 is HSE06's energy and levels on r²SCAN+rVV10's orbitals, without self-consistency. It hasn't been checked against measurements. A search with twice the effort, from another seed, found a lower form, by over 0.02 J/m², in 0 of 40 bare films that keep their phase. The largest gain was 0.00 J/m², or 0% of their mean surface energy. The records give the forms so found, but a film with no such start may have missed as much."}, {"for": ["1 × (Cl⁻ added on the polarisation's positive face and H⁺ added on its negative one)", "1 × (F⁻ added on the polarisation's positive face and H⁺ added on its negative one)", "1 × (NH2⁻ added on the polarisation's positive face and H⁺ added on its negative one)", "1 × (O replaced by N on the polarisation's positive face and H⁺ added on its negative one)", "1 × (OH⁻ added on the polarisation's positive face and H⁺ added on its negative one)", "2 × (OH⁻ added on the polarisation's positive face and H⁺ added on its negative one)"], "about": "Single points, in VASP unless another code is named, on r²SCAN+rVV10 structures that the learned potential PET-MAD searched, at 0 K with static nuclei. One-shot HSE06 is HSE06's energy and levels on r²SCAN+rVV10's orbitals, without self-consistency. It hasn't been checked against measurements. A search with twice the effort, from another seed, found a lower form, by over 0.02 J/m², in 3 of 34 films with an ending or moved ions that keep their phase. The largest gain was 0.09 J/m², or 8% of their mean surface energy. The records give the forms so found, but a film with no such start may have missed as much. With hydrogen on the faces, the levels depend on which of several nearly tied arrangements is lowest. In 33 of our first 94 watered films with several forms, those within 0.1 eV of each other differed by over 0.5 eV in the vacuum's step, and by up to 1.9 eV, or 30% of an ionisation energy."}, {"for": ["1 × (F⁻ added on the polarisation's positive face and O replaced by F on its negative one)", "1 × (O replaced by N on the polarisation's positive face and O replaced by F on its negative one)", "1 × (O²⁻ added on the polarisation's positive face and O²⁻ taken off on its negative one)", "2 × (F⁻ added on the polarisation's positive face and O replaced by F on its negative one)"], "about": "Single points, in VASP unless another code is named, on r²SCAN+rVV10 structures that the learned potential PET-MAD searched, at 0 K with static nuclei. One-shot HSE06 is HSE06's energy and levels on r²SCAN+rVV10's orbitals, without self-consistency. It hasn't been checked against measurements. A search with twice the effort, from another seed, found a lower form, by over 0.02 J/m², in 3 of 34 films with an ending or moved ions that keep their phase. The largest gain was 0.09 J/m², or 8% of their mean surface energy. The records give the forms so found, but a film with no such start may have missed as much."}], "members": [{"member": "nothing", "note": "A film that we count as having left this phase is 0.36 J/m² lower in r²SCAN+rVV10. Its faces have over 11 μC/cm² of uncancelled charge. Any faces with which it leaves its phase are passed over, so its faces needn't be those that it has at other thicknesses.", "r²SCAN+rVV10": 2.06, "r²SCAN": 2.06, "PBEsol": 1.88, "LDA": 1.86}, {"member": "1 × (Cl⁻ added on the polarisation's positive face and H⁺ added on its negative one)", "note": "The bare film that its change counts from is only metastable, 0.36 J/m² over one that has left the phase, in r²SCAN+rVV10.", "r²SCAN+rVV10": -2.72, "r²SCAN": -2.74, "PBEsol": -2.54, "LDA": -2.47}, {"member": "1 × (F⁻ added on the polarisation's positive face and H⁺ added on its negative one)", "note": "The bare film that its change counts from is only metastable, 0.36 J/m² over one that has left the phase, in r²SCAN+rVV10.", "r²SCAN+rVV10": -2.55, "r²SCAN": -2.56, "PBEsol": -2.39, "LDA": -2.38}, {"member": "1 × (F⁻ added on the polarisation's positive face and O replaced by F on its negative one)", "note": "The bare film that its change counts from is only metastable, 0.36 J/m² over one that has left the phase, in r²SCAN+rVV10.", "r²SCAN+rVV10": -2.07, "r²SCAN": -2.08, "PBEsol": -1.93, "LDA": -1.9}, {"member": "1 × (NH2⁻ added on the polarisation's positive face and H⁺ added on its negative one)", "note": "The bare film that its change counts from is only metastable, 0.36 J/m² over one that has left the phase, in r²SCAN+rVV10.", "r²SCAN+rVV10": -0.96, "r²SCAN": -0.98, "PBEsol": -0.83, "LDA": -0.75}, {"member": "1 × (O replaced by N on the polarisation's positive face and H⁺ added on its negative one)", "note": "The bare film that its change counts from is only metastable, 0.36 J/m² over one that has left the phase, in r²SCAN+rVV10.", "r²SCAN+rVV10": -0.29, "r²SCAN": -0.29, "PBEsol": -0.27, "LDA": -0.27}, {"member": "1 × (O replaced by N on the polarisation's positive face and O replaced by F on its negative one)", "note": "The bare film that its change counts from is only metastable, 0.36 J/m² over one that has left the phase, in r²SCAN+rVV10.", "r²SCAN+rVV10": 0.18, "r²SCAN": 0.18, "PBEsol": 0.19, "LDA": 0.19}, {"member": "1 × (OH⁻ added on the polarisation's positive face and H⁺ added on its negative one)", "note": "The bare film that its change counts from is only metastable, 0.36 J/m² over one that has left the phase, in r²SCAN+rVV10.", "r²SCAN+rVV10": -1.31, "r²SCAN": -1.33, "PBEsol": -1.17, "LDA": -1.11}, {"member": "1 × (O²⁻ added on the polarisation's positive face and O²⁻ taken off on its negative one)", "note": "A film that we count as having left this phase is 0.19 J/m² lower in r²SCAN+rVV10. Its faces have over 11 μC/cm² of uncancelled charge. Any faces with which it leaves its phase are passed over, so its faces needn't be those that it has at other thicknesses. The bare film that its change counts from is only metastable, 0.36 J/m² over one that has left the phase, in r²SCAN+rVV10. It seems to have split into two opposed polar domains, so no shift is given.", "r²SCAN+rVV10": -1.67, "r²SCAN": -1.68, "PBEsol": -1.53, "LDA": -1.52}, {"member": "2 × (F⁻ added on the polarisation's positive face and O replaced by F on its negative one)", "note": "A film that we count as having left this phase is 0.17 J/m² lower in r²SCAN+rVV10. Its faces have over 11 μC/cm² of uncancelled charge. Any faces with which it leaves its phase are passed over, so its faces needn't be those that it has at other thicknesses. The bare film that its change counts from is only metastable, 0.36 J/m² over one that has left the phase, in r²SCAN+rVV10. It seems to have split into two opposed polar domains, so no shift is given.", "r²SCAN+rVV10": -0.4, "r²SCAN": -0.4, "PBEsol": -0.36, "LDA": -0.36}, {"member": "2 × (OH⁻ added on the polarisation's positive face and H⁺ added on its negative one)", "note": "A film that we count as having left this phase is 0.10 J/m² lower in r²SCAN+rVV10. Its faces have over 11 μC/cm² of uncancelled charge. Any faces with which it leaves its phase are passed over, so its faces needn't be those that it has at other thicknesses. The bare film that its change counts from is only metastable, 0.36 J/m² over one that has left the phase, in r²SCAN+rVV10. It seems to have split into two opposed polar domains, so no shift is given.", "r²SCAN+rVV10": -0.7, "r²SCAN": -0.71, "PBEsol": -0.66, "LDA": -0.67}], "agreement": {"margin": 0.05, "all methods": {"on_each_member's_sign": {"agree": 11, "disagree": 0}, "on_each_pair's_order": {"agree": 55, "disagree": 0}}, "r²SCAN against r²SCAN+rVV10": {"on_each_member's_sign": {"agree": 11, "disagree": 0}, "on_each_pair's_order": {"agree": 55, "disagree": 0}, "mean_difference": -0.00909, "mean_absolute_difference_as_percent_of_the_mean_size": 0.7, "mean_absolute_difference_in_changes_between_members_as_percent_of_their_mean_size": 0.6}, "PBEsol against r²SCAN+rVV10": {"on_each_member's_sign": {"agree": 11, "disagree": 0}, "on_each_pair's_order": {"agree": 55, "disagree": 0}, "mean_difference": 0.0745, "mean_absolute_difference_as_percent_of_the_mean_size": 7.9, "mean_absolute_difference_in_changes_between_members_as_percent_of_their_mean_size": 7.1}, "LDA against r²SCAN+rVV10": {"on_each_member's_sign": {"agree": 11, "disagree": 0}, "on_each_pair's_order": {"agree": 55, "disagree": 0}, "mean_difference": 0.0955, "mean_absolute_difference_as_percent_of_the_mean_size": 9.7, "mean_absolute_difference_in_changes_between_members_as_percent_of_their_mean_size": 9.2}}}, {"quantity": "the polar shift in the film's middle, as a percentage of the crystal's", "methods_and_checks": [{"for": ["nothing"], "about": "Single points, in VASP unless another code is named, on r²SCAN+rVV10 structures that the learned potential PET-MAD searched, at 0 K with static nuclei. One-shot HSE06 is HSE06's energy and levels on r²SCAN+rVV10's orbitals, without self-consistency. It hasn't been checked against measurements. A search with twice the effort, from another seed, found a lower form, by over 0.02 J/m², in 0 of 40 bare films that keep their phase. The largest gain was 0.00 J/m², or 0% of their mean surface energy. The records give the forms so found, but a film with no such start may have missed as much."}, {"for": ["1 × (Cl⁻ added on the polarisation's positive face and H⁺ added on its negative one)", "1 × (F⁻ added on the polarisation's positive face and H⁺ added on its negative one)", "1 × (NH2⁻ added on the polarisation's positive face and H⁺ added on its negative one)", "1 × (O replaced by N on the polarisation's positive face and H⁺ added on its negative one)", "1 × (OH⁻ added on the polarisation's positive face and H⁺ added on its negative one)", "2 × (OH⁻ added on the polarisation's positive face and H⁺ added on its negative one)"], "about": "Single points, in VASP unless another code is named, on r²SCAN+rVV10 structures that the learned potential PET-MAD searched, at 0 K with static nuclei. One-shot HSE06 is HSE06's energy and levels on r²SCAN+rVV10's orbitals, without self-consistency. It hasn't been checked against measurements. A search with twice the effort, from another seed, found a lower form, by over 0.02 J/m², in 3 of 34 films with an ending or moved ions that keep their phase. The largest gain was 0.09 J/m², or 8% of their mean surface energy. The records give the forms so found, but a film with no such start may have missed as much. With hydrogen on the faces, the levels depend on which of several nearly tied arrangements is lowest. In 33 of our first 94 watered films with several forms, those within 0.1 eV of each other differed by over 0.5 eV in the vacuum's step, and by up to 1.9 eV, or 30% of an ionisation energy."}, {"for": ["1 × (F⁻ added on the polarisation's positive face and O replaced by F on its negative one)", "1 × (O replaced by N on the polarisation's positive face and O replaced by F on its negative one)", "1 × (O²⁻ added on the polarisation's positive face and O²⁻ taken off on its negative one)", "2 × (F⁻ added on the polarisation's positive face and O replaced by F on its negative one)"], "about": "Single points, in VASP unless another code is named, on r²SCAN+rVV10 structures that the learned potential PET-MAD searched, at 0 K with static nuclei. One-shot HSE06 is HSE06's energy and levels on r²SCAN+rVV10's orbitals, without self-consistency. It hasn't been checked against measurements. A search with twice the effort, from another seed, found a lower form, by over 0.02 J/m², in 3 of 34 films with an ending or moved ions that keep their phase. The largest gain was 0.09 J/m², or 8% of their mean surface energy. The records give the forms so found, but a film with no such start may have missed as much."}], "members": [{"member": "nothing", "note": "A film that we count as having left this phase is 0.36 J/m² lower in r²SCAN+rVV10. Its faces have over 11 μC/cm² of uncancelled charge. Any faces with which it leaves its phase are passed over, so its faces needn't be those that it has at other thicknesses.", "r²SCAN+rVV10": 38.0}, {"member": "1 × (Cl⁻ added on the polarisation's positive face and H⁺ added on its negative one)", "note": "The bare film that its change counts from is only metastable, 0.36 J/m² over one that has left the phase, in r²SCAN+rVV10.", "r²SCAN+rVV10": 106.0}, {"member": "1 × (F⁻ added on the polarisation's positive face and H⁺ added on its negative one)", "note": "The bare film that its change counts from is only metastable, 0.36 J/m² over one that has left the phase, in r²SCAN+rVV10.", "r²SCAN+rVV10": 105.0}, {"member": "1 × (F⁻ added on the polarisation's positive face and O replaced by F on its negative one)", "note": "The bare film that its change counts from is only metastable, 0.36 J/m² over one that has left the phase, in r²SCAN+rVV10.", "r²SCAN+rVV10": 105.0}, {"member": "1 × (NH2⁻ added on the polarisation's positive face and H⁺ added on its negative one)", "note": "The bare film that its change counts from is only metastable, 0.36 J/m² over one that has left the phase, in r²SCAN+rVV10.", "r²SCAN+rVV10": 106.0}, {"member": "1 × (O replaced by N on the polarisation's positive face and H⁺ added on its negative one)", "note": "The bare film that its change counts from is only metastable, 0.36 J/m² over one that has left the phase, in r²SCAN+rVV10.", "r²SCAN+rVV10": 103.0}, {"member": "1 × (O replaced by N on the polarisation's positive face and O replaced by F on its negative one)", "note": "The bare film that its change counts from is only metastable, 0.36 J/m² over one that has left the phase, in r²SCAN+rVV10.", "r²SCAN+rVV10": 103.0}, {"member": "1 × (OH⁻ added on the polarisation's positive face and H⁺ added on its negative one)", "note": "The bare film that its change counts from is only metastable, 0.36 J/m² over one that has left the phase, in r²SCAN+rVV10.", "r²SCAN+rVV10": 106.0}, {"member": "1 × (O²⁻ added on the polarisation's positive face and O²⁻ taken off on its negative one)", "note": "A film that we count as having left this phase is 0.19 J/m² lower in r²SCAN+rVV10. Its faces have over 11 μC/cm² of uncancelled charge. Any faces with which it leaves its phase are passed over, so its faces needn't be those that it has at other thicknesses. The bare film that its change counts from is only metastable, 0.36 J/m² over one that has left the phase, in r²SCAN+rVV10. It seems to have split into two opposed polar domains, so no shift is given."}, {"member": "2 × (F⁻ added on the polarisation's positive face and O replaced by F on its negative one)", "note": "A film that we count as having left this phase is 0.17 J/m² lower in r²SCAN+rVV10. Its faces have over 11 μC/cm² of uncancelled charge. Any faces with which it leaves its phase are passed over, so its faces needn't be those that it has at other thicknesses. The bare film that its change counts from is only metastable, 0.36 J/m² over one that has left the phase, in r²SCAN+rVV10. It seems to have split into two opposed polar domains, so no shift is given."}, {"member": "2 × (OH⁻ added on the polarisation's positive face and H⁺ added on its negative one)", "note": "A film that we count as having left this phase is 0.10 J/m² lower in r²SCAN+rVV10. Its faces have over 11 μC/cm² of uncancelled charge. Any faces with which it leaves its phase are passed over, so its faces needn't be those that it has at other thicknesses. The bare film that its change counts from is only metastable, 0.36 J/m² over one that has left the phase, in r²SCAN+rVV10. It seems to have split into two opposed polar domains, so no shift is given."}]}, {"quantity": "the film's energy over the compound's usual crystal, against free HF and H2O at 0 K, in meV per cation", "methods_and_checks": ["Single points, in VASP unless another code is named, on r²SCAN+rVV10 structures that the learned potential PET-MAD searched, at 0 K with static nuclei. One-shot HSE06 is HSE06's energy and levels on r²SCAN+rVV10's orbitals, without self-consistency. It hasn't been checked against measurements. A search with twice the effort, from another seed, found a lower form, by over 0.02 J/m², in 3 of 34 films with an ending or moved ions that keep their phase. The largest gain was 0.09 J/m², or 8% of their mean surface energy. The records give the forms so found, but a film with no such start may have missed as much."], "members": [{"member": "1 × (F⁻ added on the polarisation's positive face and O replaced by F on its negative one)", "note": "The bare film that its change counts from is only metastable, 0.36 J/m² over one that has left the phase, in r²SCAN+rVV10.", "r²SCAN+rVV10": 411.4, "r²SCAN": 356.2, "PBEsol": 336.3, "LDA": 378.8, "one-shot HSE06": 335.9, "HSE06": 335.1}, {"member": "2 × (F⁻ added on the polarisation's positive face and O replaced by F on its negative one)", "note": "A film that we count as having left this phase is 0.17 J/m² lower in r²SCAN+rVV10. Its faces have over 11 μC/cm² of uncancelled charge. Any faces with which it leaves its phase are passed over, so its faces needn't be those that it has at other thicknesses. The bare film that its change counts from is only metastable, 0.36 J/m² over one that has left the phase, in r²SCAN+rVV10. It seems to have split into two opposed polar domains, so no shift is given.", "r²SCAN+rVV10": 308.9, "r²SCAN": 269.3, "PBEsol": 265.2, "LDA": 275.8, "one-shot HSE06": 276.6, "HSE06": 276.3}], "agreement": {"margin": 3.0, "all methods": {"on_each_member's_sign": {"agree": 2, "disagree": 0}, "on_each_pair's_order": {"agree": 1, "disagree": 0}}, "r²SCAN against r²SCAN+rVV10": {"on_each_member's_sign": {"agree": 2, "disagree": 0}, "on_each_pair's_order": {"agree": 1, "disagree": 0}, "mean_difference": -47.4, "mean_absolute_difference_as_percent_of_the_mean_size": 13.2, "mean_absolute_difference_in_changes_between_members_as_percent_of_their_mean_size": 15.2}, "PBEsol against r²SCAN+rVV10": {"on_each_member's_sign": {"agree": 2, "disagree": 0}, "on_each_pair's_order": {"agree": 1, "disagree": 0}, "mean_difference": -59.4, "mean_absolute_difference_as_percent_of_the_mean_size": 16.5, "mean_absolute_difference_in_changes_between_members_as_percent_of_their_mean_size": 30.6}, "LDA against r²SCAN+rVV10": {"on_each_member's_sign": {"agree": 2, "disagree": 0}, "on_each_pair's_order": {"agree": 1, "disagree": 0}, "mean_difference": -32.8, "mean_absolute_difference_as_percent_of_the_mean_size": 9.1, "mean_absolute_difference_in_changes_between_members_as_percent_of_their_mean_size": 0.5}, "one-shot HSE06 against r²SCAN+rVV10": {"on_each_member's_sign": {"agree": 2, "disagree": 0}, "on_each_pair's_order": {"agree": 1, "disagree": 0}, "mean_difference": -53.9, "mean_absolute_difference_as_percent_of_the_mean_size": 15.0, "mean_absolute_difference_in_changes_between_members_as_percent_of_their_mean_size": 42.1}, "HSE06 against r²SCAN+rVV10": {"on_each_member's_sign": {"agree": 2, "disagree": 0}, "on_each_pair's_order": {"agree": 1, "disagree": 0}, "mean_difference": -54.4, "mean_absolute_difference_as_percent_of_the_mean_size": 15.1, "mean_absolute_difference_in_changes_between_members_as_percent_of_their_mean_size": 42.6}}}, {"quantity": "the energy of the change from the bare film, against free HF and H2O at 0 K, in eV for each pair of charges", "methods_and_checks": ["Single points, in VASP unless another code is named, on r²SCAN+rVV10 structures that the learned potential PET-MAD searched, at 0 K with static nuclei. One-shot HSE06 is HSE06's energy and levels on r²SCAN+rVV10's orbitals, without self-consistency. It hasn't been checked against measurements. A search with twice the effort, from another seed, found a lower form, by over 0.02 J/m², in 3 of 34 films with an ending or moved ions that keep their phase. The largest gain was 0.09 J/m², or 8% of their mean surface energy. The records give the forms so found, but a film with no such start may have missed as much."], "members": [{"member": "1 × (F⁻ added on the polarisation's positive face and O replaced by F on its negative one)", "note": "The bare film that its change counts from is only metastable, 0.36 J/m² over one that has left the phase, in r²SCAN+rVV10.", "r²SCAN+rVV10": -4.13, "r²SCAN": -4.04, "PBEsol": -3.706, "LDA": -3.895, "one-shot HSE06": -3.799, "HSE06": -3.787}, {"member": "2 × (F⁻ added on the polarisation's positive face and O replaced by F on its negative one)", "note": "A film that we count as having left this phase is 0.17 J/m² lower in r²SCAN+rVV10. Its faces have over 11 μC/cm² of uncancelled charge. Any faces with which it leaves its phase are passed over, so its faces needn't be those that it has at other thicknesses. The bare film that its change counts from is only metastable, 0.36 J/m² over one that has left the phase, in r²SCAN+rVV10. It seems to have split into two opposed polar domains, so no shift is given.", "r²SCAN+rVV10": -2.885, "r²SCAN": -2.715, "PBEsol": -2.422, "LDA": -2.771, "one-shot HSE06": -2.374, "HSE06": -2.364}], "agreement": {"margin": 0.03, "all methods": {"on_each_member's_sign": {"agree": 2, "disagree": 0}, "on_each_pair's_order": {"agree": 1, "disagree": 0}}, "r²SCAN against r²SCAN+rVV10": {"on_each_member's_sign": {"agree": 2, "disagree": 0}, "on_each_pair's_order": {"agree": 1, "disagree": 0}, "mean_difference": 0.13, "mean_absolute_difference_as_percent_of_the_mean_size": 3.7, "mean_absolute_difference_in_changes_between_members_as_percent_of_their_mean_size": 6.4}, "PBEsol against r²SCAN+rVV10": {"on_each_member's_sign": {"agree": 2, "disagree": 0}, "on_each_pair's_order": {"agree": 1, "disagree": 0}, "mean_difference": 0.443, "mean_absolute_difference_as_percent_of_the_mean_size": 12.6, "mean_absolute_difference_in_changes_between_members_as_percent_of_their_mean_size": 3.1}, "LDA against r²SCAN+rVV10": {"on_each_member's_sign": {"agree": 2, "disagree": 0}, "on_each_pair's_order": {"agree": 1, "disagree": 0}, "mean_difference": 0.174, "mean_absolute_difference_as_percent_of_the_mean_size": 5.0, "mean_absolute_difference_in_changes_between_members_as_percent_of_their_mean_size": 9.7}, "one-shot HSE06 against r²SCAN+rVV10": {"on_each_member's_sign": {"agree": 2, "disagree": 0}, "on_each_pair's_order": {"agree": 1, "disagree": 0}, "mean_difference": 0.421, "mean_absolute_difference_as_percent_of_the_mean_size": 12.0, "mean_absolute_difference_in_changes_between_members_as_percent_of_their_mean_size": 14.5}, "HSE06 against r²SCAN+rVV10": {"on_each_member's_sign": {"agree": 2, "disagree": 0}, "on_each_pair's_order": {"agree": 1, "disagree": 0}, "mean_difference": 0.432, "mean_absolute_difference_as_percent_of_the_mean_size": 12.3, "mean_absolute_difference_in_changes_between_members_as_percent_of_their_mean_size": 14.3}}}, {"quantity": "the film's energy over the compound's usual crystal, against free H2O at 0 K, in meV per cation", "methods_and_checks": ["Single points, in VASP unless another code is named, on r²SCAN+rVV10 structures that the learned potential PET-MAD searched, at 0 K with static nuclei. One-shot HSE06 is HSE06's energy and levels on r²SCAN+rVV10's orbitals, without self-consistency. It hasn't been checked against measurements. A search with twice the effort, from another seed, found a lower form, by over 0.02 J/m², in 3 of 34 films with an ending or moved ions that keep their phase. The largest gain was 0.09 J/m², or 8% of their mean surface energy. The records give the forms so found, but a film with no such start may have missed as much."], "members": [{"member": "1 × (OH⁻ added on the polarisation's positive face and H⁺ added on its negative one)", "note": "The bare film that its change counts from is only metastable, 0.36 J/m² over one that has left the phase, in r²SCAN+rVV10.", "r²SCAN+rVV10": 471.8, "r²SCAN": 421.6, "PBEsol": 392.3, "LDA": 427.3, "one-shot HSE06": 400.0, "HSE06": 399.2}, {"member": "2 × (OH⁻ added on the polarisation's positive face and H⁺ added on its negative one)", "note": "A film that we count as having left this phase is 0.10 J/m² lower in r²SCAN+rVV10. Its faces have over 11 μC/cm² of uncancelled charge. Any faces with which it leaves its phase are passed over, so its faces needn't be those that it has at other thicknesses. The bare film that its change counts from is only metastable, 0.36 J/m² over one that has left the phase, in r²SCAN+rVV10. It seems to have split into two opposed polar domains, so no shift is given.", "r²SCAN+rVV10": 418.6, "r²SCAN": 393.3, "PBEsol": 361.7, "LDA": 356.2, "one-shot HSE06": 399.7, "HSE06": 399.3}], "agreement": {"margin": 3.0, "all methods": {"on_each_member's_sign": {"agree": 2, "disagree": 0}, "on_each_pair's_order": {"agree": 0, "disagree": 0, "too_close_to_tell": 1}}, "r²SCAN against r²SCAN+rVV10": {"on_each_member's_sign": {"agree": 2, "disagree": 0}, "on_each_pair's_order": {"agree": 1, "disagree": 0}, "mean_difference": -37.8, "mean_absolute_difference_as_percent_of_the_mean_size": 8.5, "mean_absolute_difference_in_changes_between_members_as_percent_of_their_mean_size": 46.8}, "PBEsol against r²SCAN+rVV10": {"on_each_member's_sign": {"agree": 2, "disagree": 0}, "on_each_pair's_order": {"agree": 1, "disagree": 0}, "mean_difference": -68.2, "mean_absolute_difference_as_percent_of_the_mean_size": 15.3, "mean_absolute_difference_in_changes_between_members_as_percent_of_their_mean_size": 42.5}, "LDA against r²SCAN+rVV10": {"on_each_member's_sign": {"agree": 2, "disagree": 0}, "on_each_pair's_order": {"agree": 1, "disagree": 0}, "mean_difference": -53.5, "mean_absolute_difference_as_percent_of_the_mean_size": 12.0, "mean_absolute_difference_in_changes_between_members_as_percent_of_their_mean_size": 33.6}, "one-shot HSE06 against r²SCAN+rVV10": {"on_each_member's_sign": {"agree": 2, "disagree": 0}, "on_each_pair's_order": {"agree": 0, "disagree": 0, "too_close_to_tell": 1}, "mean_difference": -45.4, "mean_absolute_difference_as_percent_of_the_mean_size": 10.2, "mean_absolute_difference_in_changes_between_members_as_percent_of_their_mean_size": 99.4}, "HSE06 against r²SCAN+rVV10": {"on_each_member's_sign": {"agree": 2, "disagree": 0}, "on_each_pair's_order": {"agree": 0, "disagree": 0, "too_close_to_tell": 1}, "mean_difference": -46.0, "mean_absolute_difference_as_percent_of_the_mean_size": 10.3, "mean_absolute_difference_in_changes_between_members_as_percent_of_their_mean_size": 100.2}}}, {"quantity": "the energy of the change from the bare film, against free H2O at 0 K, in eV for each pair of charges", "methods_and_checks": ["Single points, in VASP unless another code is named, on r²SCAN+rVV10 structures that the learned potential PET-MAD searched, at 0 K with static nuclei. One-shot HSE06 is HSE06's energy and levels on r²SCAN+rVV10's orbitals, without self-consistency. It hasn't been checked against measurements. A search with twice the effort, from another seed, found a lower form, by over 0.02 J/m², in 3 of 34 films with an ending or moved ions that keep their phase. The largest gain was 0.09 J/m², or 8% of their mean surface energy. The records give the forms so found, but a film with no such start may have missed as much."], "members": [{"member": "1 × (OH⁻ added on the polarisation's positive face and H⁺ added on its negative one)", "note": "The bare film that its change counts from is only metastable, 0.36 J/m² over one that has left the phase, in r²SCAN+rVV10.", "r²SCAN+rVV10": -3.163, "r²SCAN": -2.995, "PBEsol": -2.81, "LDA": -3.119, "one-shot HSE06": -2.773, "HSE06": -2.761}, {"member": "2 × (OH⁻ added on the polarisation's positive face and H⁺ added on its negative one)", "note": "A film that we count as having left this phase is 0.10 J/m² lower in r²SCAN+rVV10. Its faces have over 11 μC/cm² of uncancelled charge. Any faces with which it leaves its phase are passed over, so its faces needn't be those that it has at other thicknesses. The bare film that its change counts from is only metastable, 0.36 J/m² over one that has left the phase, in r²SCAN+rVV10. It seems to have split into two opposed polar domains, so no shift is given.", "r²SCAN+rVV10": -2.007, "r²SCAN": -1.723, "PBEsol": -1.65, "LDA": -2.128, "one-shot HSE06": -1.389, "HSE06": -1.379}], "agreement": {"margin": 0.03, "all methods": {"on_each_member's_sign": {"agree": 2, "disagree": 0}, "on_each_pair's_order": {"agree": 1, "disagree": 0}}, "r²SCAN against r²SCAN+rVV10": {"on_each_member's_sign": {"agree": 2, "disagree": 0}, "on_each_pair's_order": {"agree": 1, "disagree": 0}, "mean_difference": 0.226, "mean_absolute_difference_as_percent_of_the_mean_size": 8.7, "mean_absolute_difference_in_changes_between_members_as_percent_of_their_mean_size": 10.0}, "PBEsol against r²SCAN+rVV10": {"on_each_member's_sign": {"agree": 2, "disagree": 0}, "on_each_pair's_order": {"agree": 1, "disagree": 0}, "mean_difference": 0.355, "mean_absolute_difference_as_percent_of_the_mean_size": 13.7, "mean_absolute_difference_in_changes_between_members_as_percent_of_their_mean_size": 0.3}, "LDA against r²SCAN+rVV10": {"on_each_member's_sign": {"agree": 2, "disagree": 0}, "on_each_pair's_order": {"agree": 1, "disagree": 0}, "mean_difference": -0.0385, "mean_absolute_difference_as_percent_of_the_mean_size": 3.2, "mean_absolute_difference_in_changes_between_members_as_percent_of_their_mean_size": 14.3}, "one-shot HSE06 against r²SCAN+rVV10": {"on_each_member's_sign": {"agree": 2, "disagree": 0}, "on_each_pair's_order": {"agree": 1, "disagree": 0}, "mean_difference": 0.504, "mean_absolute_difference_as_percent_of_the_mean_size": 19.5, "mean_absolute_difference_in_changes_between_members_as_percent_of_their_mean_size": 19.7}, "HSE06 against r²SCAN+rVV10": {"on_each_member's_sign": {"agree": 2, "disagree": 0}, "on_each_pair's_order": {"agree": 1, "disagree": 0}, "mean_difference": 0.515, "mean_absolute_difference_as_percent_of_the_mean_size": 19.9, "mean_absolute_difference_in_changes_between_members_as_percent_of_their_mean_size": 19.6}}}]}